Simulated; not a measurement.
{"guest": "Ir", "face": "NiAl(100)", "about": "Ir in place of Ni, from the face inwards. That bears on whether it gathers at the face of a growing film of NiAl, or is buried in it. The face was cut from the crystal with a = 2.88 Å, with Al outermost.", "method": "Plane-wave PAW DFT in VASP 6.6.1, with its usual datasets at 450 eV. rev-vdW-DF2 made the structures, from the proposals of the learned potential PET-MAD. RPBE, BEEF-vdW and r²SCAN+rVV10 are single points on those, with all lengths scaled to each one's own lattice. The face is an ideal one, in a small cell with no other defect, and energies are electronic unless they say otherwise. The slab is Al40Ni32, 11.5 Å thick with its lowest 24 atoms held, in a cell of 0.66 nm² by 25 Å. Its k-mesh is 3×3 for structures and 4×4 shifted for energies, which are extrapolated from a Gaussian smearing of 0.2 eV, and have a dipole correction. The slab's runs have no spin, and each state was tested for a magnet from one start in rev-vdW-DF2. Against rev-vdW-DF2's, lengths are +1.3% in RPBE, +0.7% in BEEF-vdW, -0.7% in r²SCAN+rVV10. The guest is counted from solid Ir, and the atom that it replaces from ferromagnetic solid Ni, which needn't be in equilibrium with this compound.", "search": "One Ni atom was replaced in each of 2 of its planes. At each site, PET-MAD relaxed 32 starts up to 1.5 Å off the site, and DFT the lowest one or two that stayed within 2.4 Å of it and left the other atoms on theirs. Any structure in which whole planes of the film had slid was set aside, even if lower, since these values are for the unfaulted film. The guest may be lower between the atoms, on top of the face, or where a neighbour has filled the site, none of which is sought here, and nor is any barrier.", "known_errors": ["Our check against measurements, mostly quoted ones, had only lone atoms in pure metals, with no halogen and only two on a lattice site. It added the interstitials' zero-point energies. For the deepest H's energy against the enthalpy of solution in the bulk, in 14 cases (H), rev-vdW-DF2 was off by a mean 0.11 eV (24% of their mean size), and by 21% in the changes between them, which met our mark. The first figure is 42% in RPBE, 52% in BEEF-vdW and 23% in r²SCAN+rVV10. For the face's state against the deepest, beside the enthalpy of segregation, in 15 cases (C, S, Si and H), rev-vdW-DF2 was off by a mean 0.29 eV (23% of their mean size), and by 56% in the changes between them, which missed our mark. The first figure is 25% in RPBE, 25% in BEEF-vdW and 30% in r²SCAN+rVV10. Those on a lattice site were off by 0.70 eV (50%) and 0.75 eV (79%), against measurements that we had marked beforehand as weak.", "In random samples, the differences between a case's states and tops moved by a mean 0.01 eV (1% of their mean size) and at most 0.10 eV, in 174 cases, with two more k-points each way in rev-vdW-DF2. Lone atoms' formation energies then moved by a mean 0.01 eV (1% of their mean size) and at most 0.14 eV, in 171 cases. The Bader charges' grid wasn't tested.", "Our DFT code, a second code with its own datasets, differed on the energies between states and tops by a mean 0.02 eV (1% of their mean size) and at most 0.14 eV, in 122 cases, and in r²SCAN+rVV10 by a mean 0.02 eV (1% of their mean size) and at most 0.15 eV, in 122 cases. It didn't repeat the formation energies.", "On lattice sites, a larger slab moved those differences in rev-vdW-DF2 by a mean 0.11 eV (13% of their mean size) and at most 0.53 eV, in 18 cases, and the formation energies by a mean 0.09 eV (5% of their mean size) and at most 0.59 eV, in 20 cases.", "Between the atoms, a larger slab moved those differences in rev-vdW-DF2 by a mean 0.08 eV (4% of their mean size) and at most 0.37 eV, in 9 cases, and the formation energies by a mean 0.05 eV (4% of their mean size) and at most 0.20 eV, in 9 cases.", "With three times the starts, on the same potential, 1 of 119 states and 1 of 15 tops were new or over 0.05 eV lower."], "sites": [{"site_under_the_outermost_atoms_Å": 1.4, "the_guest_lies": "in the site", "formation_energy_eV": {"rev-vdW-DF2": -0.54, "RPBE": -0.62, "BEEF-vdW": -0.57, "r²SCAN+rVV10": -0.69, "range": "0.15 eV, 25% of their mean size", "signs": "agree"}, "energy_over_that_at_4.3_Å_eV": {"rev-vdW-DF2": -0.13, "RPBE": -0.14, "BEEF-vdW": -0.14, "r²SCAN+rVV10": -0.14, "range": "0.01 eV, 7% of their mean size", "signs": "agree"}, "in_rev-vdW-DF2": {"move_off_the_site_Å": 0.26, "height_over_the_clean_face's_outermost_atoms_Å": -1.09, "nearest_neighbours_Å": {"Al": [2.49, 2.49, 2.49, 2.49, 2.67, 2.67, 2.67, 2.67], "Ni": [2.87, 2.87, 2.87, 2.87]}, "bader_charge_e": -3.18, "largest_move_of_a_film_atom_Å": 0.19, "it_and_its_neighbours_Å": "Ir 0.00 0.00 -1.09; Al 0.00 -2.20 0.08; Al 2.20 0.00 0.08; Al 0.00 2.20 0.08; Al -2.20 0.00 0.08; Al 0.00 2.01 -2.85; Al 2.01 0.00 -2.85; Al -2.01 0.00 -2.85; Al 0.00 -2.01 -2.85; Ni 2.02 2.02 -1.35; Ni 2.02 -2.02 -1.35; Ni -2.02 -2.02 -1.35; Ni -2.02 2.02 -1.35"}}, {"site_under_the_outermost_atoms_Å": 4.3, "the_guest_lies": "in the site", "formation_energy_eV": {"rev-vdW-DF2": -0.41, "RPBE": -0.48, "BEEF-vdW": -0.43, "r²SCAN+rVV10": -0.55, "range": "0.14 eV, 30% of their mean size", "signs": "agree"}, "in_rev-vdW-DF2": {"move_off_the_site_Å": 0.04, "height_over_the_clean_face's_outermost_atoms_Å": -4.27, "nearest_neighbours_Å": {"Al": [2.54, 2.54, 2.54, 2.54, 2.56, 2.56, 2.56, 2.56], "Ni": [2.87, 2.87, 2.87, 2.87, 2.87, 2.89]}, "bader_charge_e": -3.1, "largest_move_of_a_film_atom_Å": 0.09, "it_and_its_neighbours_Å": "Ir 0.00 0.00 -4.27; Al 0.00 -2.07 -5.74; Al 2.07 0.00 -5.74; Al -2.07 0.00 -5.74; Al 0.00 2.07 -5.74; Al 2.08 0.00 -2.78; Al 0.00 -2.08 -2.78; Al 0.00 2.08 -2.78; Al -2.08 0.00 -2.78; Ni 2.03 -2.03 -4.28; Ni -2.03 -2.03 -4.28; Ni 2.03 2.03 -4.28; Ni -2.03 2.03 -4.28; Ni 0.00 0.00 -7.14; Ni 0.00 0.00 -1.38"}}], "doubts": ["Some of these results are doubtful; see the notes after them."], "notes_on_the_results": {"doubts": ["The clean slab may be a magnet, as its test with spin gave no usable energy."]}, "run_times": ["rev-vdW-DF2 single points on a crystal at several volumes in VASP, 3 runs (1 to 2 atoms): 356 to 381 s each on 16 vCPUs (AMD EPYC).", "RPBE single points on a crystal at several volumes in VASP, 3 runs (1 to 2 atoms): 28 to 41 s each on 16 vCPUs (AMD EPYC).", "BEEF-vdW single points on a crystal at several volumes in VASP, 3 runs (1 to 2 atoms): 226 to 385 s each on 16 vCPUs (AMD EPYC, Intel Xeon).", "r²SCAN+rVV10 single points on a crystal at several volumes in VASP, 3 runs (1 to 2 atoms): 80 to 106 s each on 16 vCPUs (AMD EPYC).", "a search with the learned potential PET-MAD, 3 runs (72 atoms): 48 to 75 s each on 16 vCPUs (AMD EPYC, Intel Xeon).", "rev-vdW-DF2 relaxation of a slab in VASP, with the learned potential PET-MAD choosing the steps, 4 runs (72 atoms): 341 to 1,024 s each on 16 vCPUs (AMD EPYC, Intel Xeon).", "rev-vdW-DF2 single point on a slab in VASP, with Bader's charges by critic2, 3 runs (72 atoms): 464 to 578 s each on 16 vCPUs (AMD EPYC, Intel Xeon).", "RPBE, BEEF-vdW and r²SCAN+rVV10 single points on a slab in VASP, 3 runs (72 atoms): 1,996 to 2,121 s each on 16 vCPUs (AMD EPYC, Intel Xeon).", "rev-vdW-DF2 test for spin in VASP, 3 runs (72 atoms): 5,121 to 9,952 s each on 16 vCPUs (AMD EPYC)."]}